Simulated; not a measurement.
{"formula": "TmSb", "space_group": "Fm-3m", "property": "surface energy and work function", "of": {"face": "(1 1 1)", "termination": "half a plane of Tm, with Sb at 1.76 Å beneath it as cut"}, "method": {"name": "r²SCAN+rVV10 on a slab", "program": "our DFT code", "known_error": "In our r²SCAN tests, work functions were 0.2 eV too low on average and up to 0.7 (37 faces of 16 crystals), and five elements' mean surface energies within 21% of measurement; compounds' are untested."}, "notes": ["The surface stress is rough: in our test on one face of a metal, it went from 0.8 to 1.9 N/m with the mesh and the thickness.", "The cut leaves half of one plane on each side, and a face that ends in a whole plane can have very different values.", "The cut breaks 18.7 Tm–Sb (3.04 Å) bonds per nm², for the two new faces together.", "The slab is bare and stoichiometric. A learned potential (PET-OMat) chose its cut and starting positions, from which r²SCAN+rVV10 relaxed it. A reconstruction may have been missed, and no other thickness was tried.", "The values leave out spin–orbit coupling.", "The remaining notes are on the crystal's structure and ground state.", "Tm is calculated as trivalent, with its 4f electrons held in the core, so their moment and levels are left out. Its PAW file is pslibrary's, regenerated with an added f projector that was set by agreement with VASP.", "The ground state's values with spin–orbit coupling are our DFT code's without it, plus the changes that VASP finds in r²SCAN, since our DFT code can't add it with our PAW files that hold 4f electrons in the core."], "structure": {"cell": {"a": 6.083}, "sites": [["Tm", "4a", 0, 0, 0], ["Sb", "4b", 0.5, 0.5, 0.5]], "relaxed_in": "r²SCAN+rVV10", "starting_structure": "a measured one from the Crystallography Open Database", "slab": {"atoms": 16, "thickness_A": 14.0, "surface_cell": {"a": 4.3, "b": 7.45, "gamma": 90.0}}}, "values": {"surface_energy_J_per_m2": 1.68, "work_function_eV": 2.47, "tensile_surface_stress_averaged_over_directions_N_per_m": -0.8, "outer_atoms_move_out_from_slab_middle_A": {"Tm": -0.57}}, "ground_state": {"method": "r²SCAN+rVV10", "program": "our DFT code", "energy_above_hull_meV_per_atom": 0, "magnetic_order_without_4f_moments": "none"}, "notes_on_the_results": {"notes": ["Another cut of this face gives 1.72 J/m²."]}, "run_times": {"this_property": ["The learned potential PET-OMat, first guess at the structure, which DFT may not use (2 atoms): 10 s on 4 vCPUs (AMD EPYC).", "The learned potential PET-OMat, screening and relaxations of candidate slabs, 3 runs (at most 112 atoms): from 15 s (1 face) to 25 s (8 faces) on 16 vCPUs (Intel Xeon), summing to 59 s.", "Our DFT code, r²SCAN+rVV10 relaxation in a fixed cell, 5 runs (cell with vacuum): from 9 s (10 atoms, 81 k-points, 4 steps) to 50 s (28 atoms, 30 k-points, 4 steps) on 16 vCPUs (AMD EPYC), summing to 2.3 min.", "Our DFT code, r²SCAN+rVV10 single point, 5 runs: from 22 s (10 atoms, 169 k-points, cell with vacuum) to 76 s (4 atoms, 1,976 k-points) on 4 vCPUs (AMD EPYC), summing to 3.9 min.", "Our DFT code, r²SCAN+rVV10 single point, 4 runs (cell with vacuum): from 19 s (14 atoms, 117 k-points) to 80 s (28 atoms, 63 k-points) on 16 vCPUs, summing to 2.6 min.", "Together these used 1.9 vCPU-hours.", "These runs were for 5 cuts of its faces together."]}}